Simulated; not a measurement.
{"subject": "Diffusion of one Si adatom on monolayer MoSe₂", "series": ["Adatoms on monolayer MoSe₂, in which the adatom changes", "Si adatoms on free-standing monolayers, in which the monolayer changes"], "substrate": "The cell has Mo₁₆Se₃₂ and one adatom, in 13.22 × 13.22 Å at 60°, and is 18.8 Å high. The sheet is free-standing, with no atom held, and its unstrained r²SCAN+rVV10 lattice constant is 3.304 Å. The clean slab was relaxed in each semilocal method, also from one random shake, which found nothing lower by over 0.02 eV.", "method": {"r²SCAN+rVV10": "Plane-wave PAW in the DFT code, with a cutoff of 450 eV (the middle of a smooth one), 2 × 2 k-points centred on Γ, Gaussian smearing of 0.01 eV extrapolated to zero, and a dipole correction. Spin is collinear, with a free moment. Each site and saddle is converged to 0.03 eV/Å on DFT's own forces, and each saddle's DFT curvature along its path is negative or nearly zero, unless a doubt says otherwise. Forces had an SCF tolerance of 1e-6 eV an atom, which is looser than the default. Each energy had the default, and the program's search for lower electronic states.", "rev-vdW-DF2": "Converged in the same way at its own lattice constant (-0.0%), with a cutoff of 420 eV. r²SCAN+rVV10's points didn't give its barriers, so it had a search of its own, from those paths.", "PBEsol": "Converged in the same way at its own lattice constant (-1.1%), with a cutoff of 420 eV. r²SCAN+rVV10's points didn't give its barriers, so it had a search of its own, from those paths.", "HSE06+D3(BJ)": "Single points on r²SCAN+rVV10's structures, at 420 eV, with the search for lower electronic states. D3 has its published weights, under which its coefficients can jump along a path, so the barriers are HSE06's without it. Only each route's highest saddle was repeated.", "search": "The learned potential PET-MAD-S v1.6.0, corrected to this case's 27 r²SCAN+rVV10 points, proposed the structures. From 7 unlike places it found 2 sites and traced 2 paths between sites. Exchange with the surface's atoms isn't covered. Every energy here is DFT's, but which sites a saddle joins, and the stability of each point in other directions, rest on that corrected potential.", "left_out": "The energies have no zero-point or thermal part, and no spin–orbit coupling. The cell is neutral, and the surface has no defects but those named."}, "known_errors": ["Against 87 measured barriers on flat faces, mostly of metals, r²SCAN+rVV10's median error is 26% (0.08 eV), more often too high than too low, which misses our mark of 20%. Between cases that share an adatom or a substrate and differ by over 0.1 eV, it has the right order in 169 of 186 pairs, with a mean error of 47% of the mean difference. The measurements have errors too, and those of different laboratories sometimes differ severalfold. Only 9 of them aren't on metals (Ge(001), Si(001), TiO2(110), graphene), and there the median error is 31% (0.09 eV), or 26% in PBEsol.", "Against 26 measured adsorption energies of metal atoms, nearly all on metals, r²SCAN+rVV10's median error is 26% (0.53 eV; always guessing the measured median gives 15%), and it binds too strongly in 21. That misses our mark of 10%.", "A harder search from other starts, begun on another potential, was made for 10 random cases of this sort. It changed 1 of 8 barriers by over 0.03 eV (+0.03 eV), and 1 more had a value in only one of the searches. Rearranged structures are only met by chance, and it met one over 0.1 eV below the usual search's lowest in none of those cases. In one its lowest site was 0.4 eV (15%) higher.", "In 5 random cases on sheets, a wider cell changed barriers by a mean of 0.01 eV (2% of their mean size) and at most 0.02 eV, and adsorption energies by a mean of 0.03 eV (1% of their mean size) and at most 0.08 eV. In 1 case the larger cell gave no barrier."], "meanings": "An adsorption energy is from the clean slab and the free atom, and is negative where the atom binds. A barrier for hopping is the highest saddle on the lowest route that was found from the adatom's lowest site to a copy of it, less that site's energy. A structure counts as rearranged, and not as a site, if an atom of the slab has left its place, or if the adatom lies over 2 Å below where it would touch the slab from above (by covalent radii).", "doubts": ["Some of these results are doubtful; see the notes after them."], "energies_eV": {"barrier for hopping, in the easiest direction": {"r²SCAN+rVV10": 0.204, "HSE06": 0.183}, "adsorption energy": {"r²SCAN+rVV10": -1.348, "rev-vdW-DF2": -1.343, "PBEsol": -1.582, "HSE06+D3(BJ)": -1.522}}, "not_found": ["rev-vdW-DF2 has no barrier for hopping in the easiest direction, as it didn't converge on a saddle at the top of the path.", "PBEsol has no barrier for hopping in the easiest direction, as it didn't converge on a saddle at the top of the path."], "agreement_between_methods": ["The barrier for hopping spans 0.021 eV among these 2 methods, or 11% of their mean size.", "The adsorption energy spans 0.239 eV among these 4 methods, or 16% of their mean size.", "They agree on the sign of each energy that more than one of them gives."], "rates_per_second": {"about": "At 25, 100, 250 and 400 °C, for crossing one copy of that saddle from the site that its barrier counts from, by transition-state theory with no tunnelling or recrossing. Every method takes r²SCAN+rVV10's prefactors, which treat the adatom alone, on a held slab, as a quantum harmonic oscillator. The prefactors haven't been checked against measurements, and an error of 0.1 eV in a barrier changes a rate 49-fold at 25 °C and 5.6-fold at 400 °C.", "hopping, in the easiest direction": {"prefactor": "9.8e11, 9.7e11, 9.6e11, 9.6e11 (from vibrations of 1.4, 1.4 and 8.0 THz at the site, and 2.4 and 6.8 THz across the saddle)", "r²SCAN+rVV10": "3.5e8, 1.7e9, 1.0e10, 2.9e10", "HSE06": "7.9e8, 3.3e9, 1.7e10, 4.1e10", "fastest_over_slowest": "2.3, 1.9, 1.6, 1.4"}}, "routes_in_r²SCAN+rVV10": {"barrier for hopping, in the easiest direction": "Routes of this height span the whole plane. On the corrected potential one of them has 2 moves, of 1.7 and 1.7 Å, and advances by (-3.3, 0.0) Å."}, "sites_and_saddles_in_r²SCAN+rVV10": {"lowest site": {"place": "the site above Se", "nearest_neighbours_A": "1 Se at 2.32", "height_over_the_clean_slab's_outermost_atom_A": 2.3, "most_displaced_atom_of_the_slab": "Mo, by 0.04 Å", "adatom's_Bader_charge_e": 0.37, "adatom's_Hirshfeld_moment_muB": 1.26, "cell's_moment_muB": 2.0, "highest_filled_and_lowest_empty_level_at_the_sampled_k_points_from_the_vacuum_eV": {"r²SCAN+rVV10": [-5.03, -3.96], "HSE06+D3(BJ)": [-5.17, -3.75]}, "atoms_around_the_adatom_A": "Si 0.00 0.00 0.00; Se 0.00 0.01 -2.32; Se -1.65 -2.86 -2.29; Se -3.30 0.00 -2.29; Se 1.66 -2.86 -2.29; Se -1.65 2.87 -2.29; Se 3.31 0.00 -2.29; Se 1.66 2.87 -2.29"}, "saddle of the hop": {"energy_over_the_lowest_site_eV": 0.204, "place": "0.9 Å from the site above Mo", "nearest_neighbours_A": "2 Se at 2.48", "height_over_the_clean_slab's_outermost_atom_A": 1.92, "most_displaced_atom_of_the_slab": "Se, by 0.06 Å", "adatom's_Bader_charge_e": 0.51, "adatom's_Hirshfeld_moment_muB": 0.85, "cell's_moment_muB": 2.0, "highest_filled_and_lowest_empty_level_at_the_sampled_k_points_from_the_vacuum_eV": {"r²SCAN+rVV10": [-4.37, -4.0], "HSE06+D3(BJ)": [-4.48, -3.77]}, "adatom's_rough_share_of_the_motion_along_the_path": 0.92, "atoms_around_the_adatom_A": "Si 0.00 0.00 0.00; Se -0.76 -1.43 -1.88; Se 0.86 1.37 -1.88; Se -2.46 1.42 -1.92; Se 2.54 -1.46 -1.91; Mo -0.82 0.47 -3.59"}}, "in_the_other_searches": {"rev-vdW-DF2": {"lowest site": {"place": "the site above Se", "nearest_neighbours_A": "1 Se at 2.35", "size_of_the_adatom's_moment_muB": 1.25}}, "PBEsol": {"lowest site": {"place": "0.7 Å from the site above Mo", "nearest_neighbours_A": "2 Se at 2.38", "size_of_the_adatom's_moment_muB": 0.0}}}, "clean_surface": {"band_edges_on_a_Γ_centred_3x3_mesh_from_the_vacuum_eV": {"r²SCAN+rVV10": [-5.58, -4.01], "HSE06+D3(BJ)": [-5.72, -3.81]}, "the_same_at_the_k_points_of_the_adatom's_runs,_which_can_miss_the_edges": {"r²SCAN+rVV10": [-5.69, -3.86], "HSE06+D3(BJ)": [-5.86, -3.64]}}, "free_atom": {"moment_muB": {"r²SCAN+rVV10": 2.0, "rev-vdW-DF2": 2.0, "PBEsol": 2.0, "HSE06+D3(BJ)": 2.0}}, "notes_on_the_results": {"doubts": ["The search in r²SCAN+rVV10 ended with a site or path that DFT hadn't converged and that might change a barrier.", "The methods give the adatom unlike spins at its lowest site, with 1.3 μB in r²SCAN+rVV10, 1.2 μB in rev-vdW-DF2, 0.0 μB in PBEsol and 1.3 μB in HSE06+D3(BJ)."]}, "run_times": ["r²SCAN+rVV10 scan of a sheet's lattice constant in the DFT code (3 atoms): 17 s on 8 vCPUs (AMD EPYC).", "r²SCAN+rVV10 relaxation of a clean slab (48 atoms): 177 s on 16 vCPUs (AMD EPYC).", "search for sites and paths on the learned potential PET-MAD-S v1.6.0 (49 atoms): 44 s on 8 vCPUs (AMD EPYC).", "r²SCAN+rVV10 single points that steer the search in the DFT code, 6 runs (49 atoms): 171 to 449 s each on 16 vCPUs (AMD EPYC, AMD EPYC 9755).", "search for sites and paths on the learned potential PET-MAD-S v1.6.0, corrected to the DFT points so far, 15 runs (49 atoms): 77 to 231 s each on 8 vCPUs (AMD EPYC).", "r²SCAN+rVV10 points that settle a minimum, and its search for lower states, in the DFT code, 3 runs (49 atoms): 349 to 3,437 s each on 16 vCPUs (AMD EPYC, Intel Xeon).", "r²SCAN+rVV10 points that settle a saddle, and its search for lower states, in the DFT code (49 atoms): 2,040 s on 16 vCPUs (AMD EPYC).", "r²SCAN+rVV10 single point of a clean slab, with the search for lower states, in the DFT code (48 atoms): 176 s on 16 vCPUs (AMD EPYC).", "r²SCAN+rVV10 states of a free atom in the DFT code (1 atoms): 172 s on 8 vCPUs (AMD EPYC).", "r²SCAN+rVV10 single point of a clean slab, for its band edges, in the DFT code (48 atoms): 9 s on one H200.", "r²SCAN+rVV10 single points for the adatom's vibrations in the DFT code, 2 runs (49 atoms): 339 to 780 s each on 16 vCPUs (Intel Xeon).", "rev-vdW-DF2 scan of a sheet's lattice constant in the DFT code (3 atoms): 22 s on 8 vCPUs (AMD EPYC).", "rev-vdW-DF2 relaxation of a clean slab, 2 runs (48 atoms): 13 to 74 s each on 16 vCPUs (AMD EPYC).", "rev-vdW-DF2 single point of a clean slab, with the search for lower states, in the DFT code (48 atoms): 49 s on 16 vCPUs (AMD EPYC).", "rev-vdW-DF2 states of a free atom in the DFT code (1 atoms): 184 s on 8 vCPUs (AMD EPYC).", "rev-vdW-DF2 points that settle a minimum, and its search for lower states, in the DFT code, 3 runs (49 atoms): 602 to 654 s each on 16 vCPUs (Intel Xeon).", "rev-vdW-DF2 points that settle a saddle, and its search for lower states, in the DFT code, 3 runs (49 atoms): 2,111 to 3,357 s each on 16 vCPUs (Intel Xeon).", "rev-vdW-DF2 single points that steer the search in the DFT code, 2 runs (49 atoms): 92 to 127 s each on 16 vCPUs (Intel Xeon).", "PBEsol scan of a sheet's lattice constant in the DFT code (3 atoms): 14 s on 8 vCPUs (AMD EPYC).", "PBEsol relaxation of a clean slab, 2 runs (48 atoms): 9 to 67 s each on 16 vCPUs (AMD EPYC).", "PBEsol single point of a clean slab, with the search for lower states, in the DFT code (48 atoms): 39 s on 16 vCPUs (AMD EPYC).", "PBEsol states of a free atom in the DFT code (1 atoms): 39 s on 8 vCPUs (AMD EPYC).", "PBEsol points that settle a minimum, and its search for lower states, in the DFT code, 2 runs (49 atoms): 122 to 265 s each on 16 vCPUs (AMD EPYC).", "PBEsol points that settle a saddle, and its search for lower states, in the DFT code, 8 runs (49 atoms): 235 to 1,882 s each on 16 vCPUs (AMD EPYC, Intel Xeon).", "PBEsol single points that steer the search in the DFT code, 4 runs (49 atoms): 44 to 216 s each on 16 vCPUs (AMD EPYC, Intel Xeon).", "HSE06+D3(BJ) single point of a clean slab, with the search for lower states, in the DFT code (48 atoms): 41 s on one H200.", "HSE06+D3(BJ) states of a free atom in the DFT code (1 atoms): 82 s on 8 vCPUs (AMD EPYC).", "HSE06+D3(BJ) single point of a clean slab, for its band edges, in the DFT code (48 atoms): 15 s on one H200.", "HSE06+D3(BJ) single points, with the search for lower states, in the DFT code (49 atoms): 6,674 s on 32 vCPUs (Intel Xeon)."]}